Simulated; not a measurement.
{"formula": "RbKNaBr3", "space_group": "P2_1/m", "property": "spin–orbit splittings at the band edges", "method": {"name": "r²SCAN with spin–orbit coupling", "program": "dft", "known_error": "In our tests on 11 semiconductors with no atom heavier than tellurium, r²SCAN's split-off energies were typically 5% under the measured ones (in Carrier and Wei, arXiv:cond-mat/0403409), while its gaps are usually too narrow, and its spin splittings have had only one test against measurement (Sakano et al., arXiv:1205.3005)."}, "notes": ["The bands, and so the gap, were made self-consistent with spin–orbit coupling, with no atom moved.", "The crystal has an inversion, which with time reversal keeps every level twofold, so no band's spins are split.", "The remaining notes are on the crystal's structure and ground state.", "The gap of a halide in r²SCAN+rVV10 is typically 25 to 35% too narrow, by our tests."], "caution": "The crystal's structure or ground state is in some doubt; see the notes after the results.", "values": {"r²SCAN_gap_without_the_coupling_eV": 4.58, "r²SCAN_gap_with_the_coupling_eV": 4.5, "valence_top_at": "Γ", "conduction_bottom_at": "Γ", "valence_spin_splitting_meV": 0, "valence_spin_splitting_coefficient_α_eV_Å": 0, "conduction_spin_splitting_meV": 0, "conduction_spin_splitting_coefficient_α_eV_Å": 0}, "structure": {"cell": {"a": 7.956, "b": 4.498, "c": 11.653, "beta": 102.25}, "sites": [["Rb", "2e", 0.3484, 0.25, 0.3163], ["K", "2e", 0.7622, 0.25, 0.0523], ["Na", "2e", 0.1265, 0.25, 0.64], ["Br", "2e", -0.0474, 0.25, 0.8318], ["Br", "2e", 0.4417, 0.25, 0.8252], ["Br", "2e", 0.7727, 0.25, 0.4832]], "relaxed_in": "r²SCAN+rVV10", "starting_structure": "a calculated one from the Alexandria database"}, "ground_state": {"method": "r²SCAN+rVV10", "program": "dft", "energy_above_hull_meV_per_atom": 30, "magnetic_order": "none"}, "notes_on_the_results": {"notes": ["Without the coupling, neither edge is a threefold level that lies clear of the other bands, so no split-off energy is given.", "The remaining notes are on the crystal's structure and ground state.", "The crystal's relaxation moved far from the starting structure."]}, "run_times": {"this_property": ["r²SCAN single point, 2 runs (12 atoms): 11 s (24 k-points) and 23 s (100 k-points) on 4 vCPUs (Intel Xeon).", "r²SCAN single point with band energies (12 atoms, 24 k-points, bands at 68 k-points): 9 s on 16 vCPUs (Intel Xeon).", "r²SCAN single point with band energies (12 atoms, 24 k-points, bands at 5 k-points): 15 s on 4 vCPUs (Intel Xeon).", "r²SCAN+SOC single point with band energies (12 atoms, 24 k-points, with a search for the band edges over many further k-points): 11 s on 16 vCPUs (Intel Xeon).", "Together these used 8.6 vCPU-minutes."]}}